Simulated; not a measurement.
{"subject": "Diffusion of Cu along the Σ3 (111)[1-10] symmetric tilt boundary of Ta (bcc)", "series": ["Solutes and the host's own atoms diffusing along the Σ3 (111)[1-10] symmetric tilt boundary of Ta (bcc), in which the moving element changes", "Diffusion of Cu along grain boundaries of Ta (bcc), in which the boundary changes", "Diffusion of Cu along the Σ3 (111)[1-10] symmetric tilt boundary of metals, in which the host changes"], "method": "Plane-wave PAW r²SCAN, at a cutoff of 450 eV, with no spin–orbit coupling, zero-point energy, tunnelling or entropy. The periodic cell has 118 sites and one defect, 9.3 Å from its images. Its size is fixed, as are the atoms at its second boundary, 14.3 Å away. The perfect crystal's cell has 128 sites, and meshes that are about as dense. A learned potential proposed the defect's forms and the hops between them, some of several atoms at once, within about 4.5 Å of the boundary. An optimiser of ours then relaxed on r²SCAN's forces the forms that might be lowest, and the forms and saddles of the lowest routes, aiming at 0.03 eV/Å, on 6 k-points and with a Gaussian smearing of 0.25 eV. Those runs had no spin. It passed by those of the host's hops that the potential, corrected by the case's DFT results, put about 0.3 eV or more under their route's top. For some lesser hop it found only a path that stays under the route's top, and no saddle. Hops in which atoms pass from site to site in a ring round the cell were left out. Each relaxed hop was traced from end to end, in steps that move no atom by more than about 1 Å, so a short one may have no points but its ends and its top. No frequencies were calculated. Each energy is a single point on 30 k-points, with a search for lower electronic states, extrapolated from a smearing of 0.15 eV. There the program solves a few k-points and interpolates to the rest, and the search's trials take a coarser mesh. The other methods are such single points on r²SCAN's deciding structures, on 30 k-points, scaled to their own volume of Ta: PBEsol (360 eV, lengths × 0.9924) and RPBE (360 eV, lengths × 1.0104). Lengths, charges and moments are r²SCAN's. A route is a chain of hops that carries Cu on without end, at least partly along the named direction, and its migration barrier is its highest point over that defect's lowest form. A guest and its vacancy or extra atom travel together, within about half the cell's width, so routes on which they part are left out. Each activation energy counts from the lowest state in its own cell, so where the boundary binds the mover it can have a higher one than the crystal and still carry more. An activation energy adds the cost of forming that defect from the lowest state of Cu in the same cell, with the host's atoms taken from or given to the perfect crystal.", "known_errors": "In random cases without a gap, a second search, twice as hard and on another potential, changed the easiest direction's value by 0.03 eV on average (2% of the mean value), and by over 0.1 eV in 4 of 32, and the other direction's by 0.02 eV on average (1% of the mean value), and by over 0.1 eV in 3 of 32. In tests, mostly of metals' grain boundaries, a new search in a cell of about twice the area changed the easiest direction's value by 0.15 eV on average (8% of the mean value), and by over 0.1 eV in 7 of 12, and the other direction's by 0.13 eV on average (6% of the mean value), and by over 0.1 eV in 3 of 11. One ordered boundary or interface at 0 K isn't a real one, which is more disordered and has many routes.", "lab_check": "This sort missed its lab check, of activation energies in metals. Differences between guests in one metal were off by 0.41 eV, or 148% of their measured size. Differences between metals' self-diffusion were off by 0.50 eV, or 54% of their measured size. Most guests' measurements are of the triple product, which includes segregation, and were compared with the route's top over the guest in the perfect crystal. The median of three of our higher-energy boundaries stood for a polycrystal. Each was taken in its easiest direction, though a real polycrystal needs the harder ones too.", "clean_boundary": {"method": "r²SCAN", "crystal": "bcc", "sigma": 3, "disorientation_deg": 60.0, "energy_J_m2": 1.348, "excess_volume_A": 0.2, "work_of_separation_J_m2": 4.56, "roomiest_hole_radius_A": 2.12, "roomiest_hole_radius_in_the_bulk_A": 1.85, "repeat_in_coincidence_cells": 4, "found_by": "A search of 24,973 trials on interatomic potentials, ranked by the learned PET-MAD, varied the grains' slide, the boundary's number of atoms and its repeat, at the crystal's composition. r²SCAN relaxed the lowest candidates, and this is the lowest of those that ended soundly, or the simplest that ties with it."}, "doubts": ["Some of these results are doubtful; see the notes after them."], "in_the_perfect_crystal": [{"defect": "Cu on a site", "searched": {"PET-MAD": {"starts": 5, "forms": 1}, "r²SCAN": {"forms": 1}}, "forms": [{"form": "A", "Cu": {"neighbours_A": {"Ta": [2.84, 2.84, 2.84, 2.84, 2.84, 2.84, 2.84, 2.84, 3.32, 3.32, 3.32, 3.32, 3.32, 3.32]}, "next_atom_beyond_those_A": 4.66, "Voronoi_volume_A3": 17.8, "from_the_nearest_Ta_site_A": 0.0, "Bader_charge_e": -0.8}, "over_the_lowest_form_eV": {"r²SCAN": 0.0}}], "lowest_form_over_the_lowest_state_of_Cu_here_eV": {"r²SCAN": 0.0, "PBEsol": 0.0, "RPBE": 0.0}}, {"defect": "Cu in place of Ta, with one Ta vacancy", "searched": {"PET-MAD": {"starts": 25, "forms": 5, "paths": 8}, "r²SCAN": {"forms": 2, "paths": 1}}, "forms": [{"form": "A", "Cu": {"neighbours_A": {"Ta": [2.81, 2.81, 2.81, 2.81, 2.83, 2.83, 2.83, 2.83, 3.23, 3.28, 3.28, 3.28, 3.28]}, "next_atom_beyond_those_A": 4.6, "Voronoi_volume_A3": 17.5, "from_the_nearest_Ta_site_A": 0.08, "Bader_charge_e": -0.92}, "emptiest_Ta_site_before_it_was_emptied": {"neighbours_A": {"Ta": [2.86, 2.86, 2.86, 2.86, 2.86, 2.86, 2.86, 2.86, 3.3, 3.3, 3.3, 3.3, 3.3, 3.3]}, "next_atom_beyond_those_A": 4.67, "Voronoi_volume_A3": 18.0}, "nearest_atom_to_that_site_now_A": 2.68, "Cu_to_that_A": 3.38, "over_the_lowest_form_eV": {"r²SCAN": 0.0}}, {"form": "B", "Cu": {"neighbours_A": {"Ta": [2.8, 2.8, 2.81, 2.82, 2.86, 2.86, 2.86, 3.22, 3.23, 3.23, 3.3, 3.3, 3.3]}, "next_atom_beyond_those_A": 4.59, "Voronoi_volume_A3": 18.9, "from_the_nearest_Ta_site_A": 0.03, "Bader_charge_e": -0.75}, "emptiest_Ta_site_before_it_was_emptied": {"neighbours_A": {"Ta": [2.86, 2.86, 2.86, 2.86, 2.86, 2.86, 2.86, 2.86, 3.3, 3.3, 3.3, 3.3, 3.3, 3.3]}, "next_atom_beyond_those_A": 4.67, "Voronoi_volume_A3": 18.0}, "nearest_atom_to_that_site_now_A": 2.66, "Cu_to_that_A": 2.89, "over_the_lowest_form_eV": {"r²SCAN": 0.4}}], "lowest_form_over_the_lowest_state_of_Cu_here_eV": {"r²SCAN": 2.7, "PBEsol": 2.75, "RPBE": 2.52}, "main_hops": [{"hop": 1, "between_forms": ["B", "B"], "atoms_that_move_A": [["Cu", 2.93]], "Cu_at_the_top": {"neighbours_A": {"Ta": [2.73, 2.73, 2.73, 2.74, 2.74, 2.74]}, "next_atom_beyond_those_A": 3.41, "Voronoi_volume_A3": 20.2, "Bader_charge_e": -0.61}, "top_over_its_two_ends_eV": {"r²SCAN": [0.78, 0.78]}, "top_over_the_lowest_form_eV": {"r²SCAN": 1.18}}], "lowest_route_in_any_direction": {"hops_in_a_repeat": 5, "repeat_A": 2.86, "highest_hop": 1, "migration_barrier_eV": {"r²SCAN": 1.18, "PBEsol": 1.07, "RPBE": 0.98}}}, {"defect": "Cu as an interstitial, or on a site beside an interstitial Ta atom", "searched": {"PET-MAD": {"starts": 77, "forms": 7, "paths": 227}, "r²SCAN": {"forms": 2, "paths": 4, "further_tops_looked_at": 16}}, "forms": [{"form": "A", "Cu": {"neighbours_A": {"Ta": [2.24, 2.35, 2.36, 2.62, 2.62]}, "next_atom_beyond_those_A": 3.12, "Voronoi_volume_A3": 15.0, "from_the_nearest_Ta_site_A": 1.36, "Bader_charge_e": -1.16}, "host_atoms_well_off_their_sites": 1, "over_the_lowest_form_eV": {"r²SCAN": 0.0}}, {"form": "B", "Cu": {"neighbours_A": {"Ta": [2.26, 2.27, 2.5, 2.51, 2.78, 2.79]}, "next_atom_beyond_those_A": 3.15, "Voronoi_volume_A3": 14.8, "from_the_nearest_Ta_site_A": 1.51, "Bader_charge_e": -1.17}, "over_the_lowest_form_eV": {"r²SCAN": 0.04}}], "lowest_form_over_the_lowest_state_of_Cu_here_eV": {"r²SCAN": 2.81, "PBEsol": 3.08, "RPBE": 2.91}, "main_hops": [{"hop": 1, "between_forms": ["A", "A"], "atoms_that_move_A": [["Cu", 2.37], ["Ta", 0.99], ["Ta", 0.92]], "Cu_at_the_top": {"neighbours_A": {"Ta": [2.26, 2.27, 2.5, 2.51, 2.77, 2.8]}, "next_atom_beyond_those_A": 3.14, "Voronoi_volume_A3": 14.8, "Bader_charge_e": -1.17}, "top_over_its_two_ends_eV": {"r²SCAN": [0.04, 0.04]}, "top_over_the_lowest_form_eV": {"r²SCAN": 0.04}}], "lowest_route_in_any_direction": {"hops_in_a_repeat": 2, "repeat_A": 3.3, "highest_hop": 1, "migration_barrier_eV": {"r²SCAN": 0.04, "PBEsol": 0.05, "RPBE": 0.05}}}], "at_the_boundary": [{"defect": "Cu on a site", "searched": {"PET-MAD": {"starts": 27, "forms": 11}, "r²SCAN": {"forms": 1}}, "forms": [{"form": "A", "Cu": {"height_A": 2.94, "neighbours_A": {"Ta": [2.52, 2.57, 2.61, 2.62, 2.62, 2.93, 2.93, 2.93, 3.04, 3.05, 3.05]}, "next_atom_beyond_those_A": 4.16, "Voronoi_volume_A3": 15.4, "from_the_nearest_Ta_site_A": 0.34}, "over_the_lowest_form_eV": {"r²SCAN": 0.0}}], "lowest_form_over_the_lowest_state_of_Cu_here_eV": {"r²SCAN": 0.0, "PBEsol": 0.0, "RPBE": 0.0}}, {"defect": "Cu in place of Ta, with one Ta vacancy", "searched": {"PET-MAD": {"starts": 190, "forms": 165, "paths": 102}, "r²SCAN": {"forms": 9, "paths": 4, "further_tops_looked_at": 4}}, "forms": [{"form": "A", "Cu": {"height_A": 1.38, "neighbours_A": {"Ta": [2.6, 2.61, 2.61, 2.62, 2.79, 2.94, 2.94, 2.95]}, "next_atom_beyond_those_A": 3.81, "Voronoi_volume_A3": 17.8, "from_the_nearest_Ta_site_A": 0.04}, "emptiest_Ta_site_before_it_was_emptied": {"height_A": 2.6, "neighbours_A": {"Ta": [2.6, 2.75, 2.76, 2.76, 2.76, 2.83, 2.83, 2.83, 3.22, 3.22, 3.22]}, "next_atom_beyond_those_A": 3.89, "Voronoi_volume_A3": 16.9}, "nearest_atom_to_that_site_now_A": 2.0, "Cu_to_that_A": 5.53, "over_the_lowest_form_eV": {"r²SCAN": 0.0}}, {"form": "B", "Cu": {"height_A": 2.85, "neighbours_A": {"Ta": [2.65, 2.66, 2.7, 2.7, 2.79, 2.79, 2.8, 2.8, 3.11, 3.15]}, "next_atom_beyond_those_A": 3.66, "Voronoi_volume_A3": 17.0, "from_the_nearest_Ta_site_A": 1.31}, "emptiest_Ta_site_before_it_was_emptied": {"height_A": 0.0, "neighbours_A": {"Ta": [2.6, 2.6, 2.89, 2.89, 2.89, 2.99, 2.99, 2.99, 2.99, 2.99, 2.99]}, "next_atom_beyond_those_A": 4.25, "Voronoi_volume_A3": 17.3}, "nearest_atom_to_that_site_now_A": 2.15, "Cu_to_that_A": 5.65, "host_atoms_well_off_their_sites": 6, "over_the_lowest_form_eV": {"r²SCAN": 0.95}}, {"form": "C", "Cu": {"height_A": 2.34, "neighbours_A": {"Ta": [2.81, 2.81, 2.81, 2.89, 2.89, 2.89, 2.9, 2.9, 2.9, 3.18, 3.18, 3.18]}, "next_atom_beyond_those_A": 3.76, "Voronoi_volume_A3": 18.3, "from_the_nearest_Ta_site_A": 0.33}, "emptiest_Ta_site_before_it_was_emptied": {"height_A": 2.6, "neighbours_A": {"Ta": [2.6, 2.75, 2.76, 2.76, 2.76, 2.83, 2.83, 2.83, 3.22, 3.22, 3.22]}, "next_atom_beyond_those_A": 3.89, "Voronoi_volume_A3": 16.9}, "nearest_atom_to_that_site_now_A": 1.99, "Cu_to_that_A": 5.4, "over_the_lowest_form_eV": {"r²SCAN": 2.01}}, {"form": "D", "Cu": {"height_A": 3.13, "neighbours_A": {"Ta": [2.74, 2.74, 2.77, 2.77, 2.78, 2.95, 3.0, 3.0, 3.06, 3.15, 3.38, 3.41]}, "next_atom_beyond_those_A": 3.65, "Voronoi_volume_A3": 18.1, "from_the_nearest_Ta_site_A": 0.55}, "emptiest_Ta_site_before_it_was_emptied": {"height_A": 2.6, "neighbours_A": {"Ta": [2.6, 2.75, 2.76, 2.76, 2.76, 2.83, 2.83, 2.83, 3.22, 3.22, 3.22]}, "next_atom_beyond_those_A": 3.89, "Voronoi_volume_A3": 16.9}, "nearest_atom_to_that_site_now_A": 1.74, "Cu_to_that_A": 5.28, "host_atoms_well_off_their_sites": 4, "over_the_lowest_form_eV": {"r²SCAN": 2.41}}], "main_hops": [{"hop": 1, "between_forms": ["D", "B"], "atoms_that_move_A": [["Ta", 1.38], ["Ta", 1.34], ["Cu", 1.04]], "Cu_at_the_top": {"height_A": 3.12, "neighbours_A": {"Ta": [2.69, 2.69, 2.74, 2.76, 2.76, 2.92, 2.96, 2.96, 3.01, 3.27]}, "next_atom_beyond_those_A": 3.38, "Voronoi_volume_A3": 17.7}, "top_over_its_two_ends_eV": {"r²SCAN": [0.15, 1.61]}, "top_over_the_lowest_form_eV": {"r²SCAN": 2.56}}, {"hop": 2, "between_forms": ["C", "D"], "atoms_that_move_A": [["Ta", 1.75], ["Ta", 1.06], ["Ta", 1.05], ["Cu", 0.84]], "Cu_at_the_top": {"height_A": 3.17, "neighbours_A": {"Ta": [2.78, 2.82, 2.82, 2.83, 2.83, 2.9, 2.94, 3.09, 3.09, 3.27, 3.3, 3.31, 3.5, 3.5]}, "next_atom_beyond_those_A": 4.1, "Voronoi_volume_A3": 18.5}, "top_over_its_two_ends_eV": {"r²SCAN": [0.57, 0.18]}, "top_over_the_lowest_form_eV": {"r²SCAN": 2.58}}], "lowest_route_along_[1-10]": {"hops_in_a_repeat": 14, "repeat_A": {"[1-10]": 4.67, "[11-2]": 8.09}, "highest_hop": 2, "migration_barrier_eV": {"r²SCAN": 2.58, "PBEsol": 2.3, "RPBE": 2.37}}, "lowest_route_along_[11-2]": {"hops_in_a_repeat": 14, "repeat_A": {"[1-10]": 4.67, "[11-2]": 8.09}, "highest_hop": 2, "migration_barrier_eV": {"r²SCAN": 2.58, "PBEsol": 2.3, "RPBE": 2.37}}}, {"defect": "Cu as an interstitial, or on a site beside an interstitial Ta atom", "searched": {"PET-MAD": {"starts": 150, "forms": 48, "paths": 983}, "r²SCAN": {"forms": 23, "paths": 2, "further_tops_looked_at": 37}}, "forms": [{"form": "A", "Cu": {"height_A": 0.03, "neighbours_A": {"Ta": [2.5, 2.52, 2.6, 2.6, 2.61, 3.0, 3.02, 3.02, 3.03, 3.03, 3.03]}, "next_atom_beyond_those_A": 4.22, "Voronoi_volume_A3": 15.5, "from_the_nearest_Ta_site_A": 0.03}, "Ta_atom_farthest_off_a_site": {"height_A": 0.37, "neighbours_A": {"Ta": [2.75, 2.76, 2.76, 2.92, 2.92, 2.95, 2.98, 3.25, 3.26, 3.26, 3.37, 3.44, 3.44]}, "next_atom_beyond_those_A": 3.64, "Voronoi_volume_A3": 19.4, "from_the_nearest_Ta_site_A": 1.74}, "Cu_to_that_A": 5.41, "host_atoms_well_off_their_sites": 4, "over_the_lowest_form_eV": {"r²SCAN": 0.0}}, {"form": "B", "Cu": {"height_A": 2.89, "neighbours_A": {"Ta": [2.5, 2.53, 2.64, 2.64, 2.64, 3.01, 3.02, 3.02, 3.02, 3.03, 3.03]}, "next_atom_beyond_those_A": 4.21, "Voronoi_volume_A3": 15.7, "from_the_nearest_Ta_site_A": 0.45}, "Ta_atom_farthest_off_a_site": {"height_A": 0.46, "neighbours_A": {"Ta": [2.74, 2.78, 2.78, 2.83, 2.83, 2.89, 2.94, 3.26, 3.27, 3.28, 3.38, 3.41, 3.41, 3.52]}, "next_atom_beyond_those_A": 4.15, "Voronoi_volume_A3": 18.8, "from_the_nearest_Ta_site_A": 1.68}, "Cu_to_that_A": 4.25, "host_atoms_well_off_their_sites": 4, "over_the_lowest_form_eV": {"r²SCAN": 0.0}}, {"form": "C", "Cu": {"height_A": 0.05, "neighbours_A": {"Ta": [2.49, 2.52, 2.61, 2.62, 2.62, 3.01, 3.01, 3.02, 3.03, 3.03, 3.03]}, "next_atom_beyond_those_A": 4.22, "Voronoi_volume_A3": 15.5, "from_the_nearest_Ta_site_A": 0.99}, "Ta_atom_farthest_off_a_site": {"height_A": 0.26, "neighbours_A": {"Cu": [2.61], "Ta": [2.77, 2.77, 2.9, 2.9, 3.0, 3.04, 3.11, 3.12, 3.26]}, "next_atom_beyond_those_A": 3.48, "Voronoi_volume_A3": 19.0, "from_the_nearest_Ta_site_A": 1.64}, "Cu_to_that_A": 2.61, "host_atoms_well_off_their_sites": 3, "over_the_lowest_form_eV": {"r²SCAN": 0.07}}, {"form": "D", "Cu": {"height_A": 1.33, "neighbours_A": {"Ta": [2.35, 2.41, 2.48]}, "next_atom_beyond_those_A": 2.77, "Voronoi_volume_A3": 14.9, "from_the_nearest_Ta_site_A": 1.44}, "host_atoms_well_off_their_sites": 4, "over_the_lowest_form_eV": {"r²SCAN": 0.52}}, {"form": "E", "Cu": {"height_A": 1.42, "neighbours_A": {"Ta": [2.33, 2.38, 2.65, 2.65, 2.67, 2.87, 2.91, 2.91, 2.91]}, "next_atom_beyond_those_A": 3.6, "Voronoi_volume_A3": 15.3, "from_the_nearest_Ta_site_A": 1.45}, "host_atoms_well_off_their_sites": 1, "over_the_lowest_form_eV": {"r²SCAN": 0.59}}], "main_hops": [{"hop": 1, "between_forms": ["E", "D"], "atoms_that_move_A": [["Cu", 4.21], ["Ta", 1.15], ["Ta", 1.11], ["Ta", 0.99], ["Ta", 0.98], ["Ta", 0.93], ["Ta", 0.81]], "Cu_at_the_top": {"height_A": 1.5, "neighbours_A": {"Ta": [2.47, 2.55, 2.65, 2.77, 3.0, 3.02, 3.05, 3.08, 3.11, 3.2, 3.23]}, "next_atom_beyond_those_A": 3.7, "Voronoi_volume_A3": 17.9}, "top_over_its_two_ends_eV": {"r²SCAN": [1.14, 1.21]}, "top_over_the_lowest_form_eV": {"r²SCAN": 1.73}}], "lowest_route_along_[1-10]": {"hops_in_a_repeat": 4, "repeat_A": {"[1-10]": 4.67, "[11-2]": 8.1}, "highest_hop": 1, "migration_barrier_eV": {"r²SCAN": 1.73, "PBEsol": 1.76, "RPBE": 1.56}}, "lowest_route_along_[11-2]": {"hops_in_a_repeat": 4, "repeat_A": {"[1-10]": 4.67, "[11-2]": 8.1}, "highest_hop": 1, "migration_barrier_eV": {"r²SCAN": 1.73, "PBEsol": 1.76, "RPBE": 1.56}}}], "result": {"in the perfect crystal": {"carried_in_r²SCAN_by": "Cu as an interstitial, or on a site beside an interstitial Ta atom", "activation_energy_eV": {"r²SCAN": 2.85, "PBEsol": 3.13, "RPBE": 2.95}}, "along [1-10]": {"carried_in_r²SCAN_by": "Cu as an interstitial, or on a site beside an interstitial Ta atom", "activation_energy_eV": {"r²SCAN": 2.66, "PBEsol": 2.57, "RPBE": 2.47}}, "along [11-2]": {"carried_in_r²SCAN_by": "Cu as an interstitial, or on a site beside an interstitial Ta atom", "activation_energy_eV": {"r²SCAN": 2.66, "PBEsol": 2.57, "RPBE": 2.47}}, "segregation_energy_eV_negative_if_bound": {"r²SCAN": -1.35, "PBEsol": -1.27, "RPBE": -1.17}, "easiest_top_over_the_lowest_state_in_the_perfect_crystal_eV": {"r²SCAN": 1.31, "PBEsol": 1.3, "RPBE": 1.31}, "easiest_direction_less_the_perfect_crystal_eV": {"r²SCAN": -0.2, "PBEsol": -0.57, "RPBE": -0.48}, "agreement": "The methods agree on the sign. In r²SCAN, PBEsol and RPBE the activation energy is lower along the boundary. They span 0.37 eV, or 65% of the largest.", "with_the_segregation_energy_counted": {"about": "That difference plus the segregation energy is the change in the activation energy of the flux of Cu, while it's dilute and in equilibrium with the perfect crystal. A strongly bound one soon fills its sites, and then gains less.", "easiest_direction_less_the_perfect_crystal_eV": {"r²SCAN": -1.54, "PBEsol": -1.83, "RPBE": -1.65}, "agreement": "The methods agree on the sign. In r²SCAN, PBEsol and RPBE that flux has a lower activation energy along the boundary. They span 0.29 eV, or 16% of the largest."}, "log10_rates": {"about": "The common logarithm of (kT/h) exp(−E/kT), per second, with that activation energy as E. The prefactor is assumed, and entropies and correlation are left out, so it may be off by a few powers of ten.", "at_100_C": {"easiest direction": {"r²SCAN": -23.0, "PBEsol": -21.8, "RPBE": -20.5, "spread": 2.5}, "perfect crystal": {"r²SCAN": -25.6, "PBEsol": -29.4, "RPBE": -27.0, "spread": 3.8}}, "at_400_C": {"easiest direction": {"r²SCAN": -6.8, "PBEsol": -6.1, "RPBE": -5.3, "spread": 1.5}, "perfect crystal": {"r²SCAN": -8.2, "PBEsol": -10.3, "RPBE": -8.9, "spread": 2.1}}}}, "structures": {"of": "Cu as an interstitial, or on a site beside an interstitial Ta atom, at the boundary, relaxed in r²SCAN", "cell_A": [[9.3474, 0.0, 0.0], [4.6737, 8.0951, 0.0], [0.0, 0.0, 28.5503]], "boundary_at_z_A": 14.28, "symbols": "Ta Ta Ta Ta Ta Ta Ta Ta Ta Ta Ta Ta Ta Ta Ta Ta Ta Ta Ta Ta Ta Ta Ta Ta Ta Ta Ta Ta Ta Ta Ta Ta Ta Ta Ta Ta Ta Ta Ta Ta Ta Ta Ta Ta Ta Ta Ta Ta Ta Ta Ta Ta Ta Ta Ta Ta Ta Ta Ta Ta Ta Ta Ta Ta Ta Ta Ta Ta Ta Ta Ta Ta Ta Ta Ta Ta Ta Ta Ta Ta Ta Ta Ta Ta Ta Ta Ta Ta Ta Ta Ta Ta Ta Ta Ta Ta Ta Ta Ta Ta Ta Ta Ta Ta Ta Ta Ta Ta Ta Ta Ta Ta Ta Ta Ta Ta Ta Ta Cu", "lowest_form_A": [[4.67, 2.7, 0.0], [2.17, 1.25, 0.0], [10.82, 6.25, 0.0], [4.67, 5.59, 0.0], [7.18, 1.25, 0.0], [7.87, 6.25, 0.0], [9.35, 3.69, 0.0], [0.0, 0.0, 1.42], [2.42, 4.0, 1.48], [4.67, 0.1, 1.48], [6.92, 4.0, 1.48], [2.42, 4.0, 27.08], [6.92, 4.0, 27.08], [4.67, 0.1, 27.08], [0.0, 0.0, 27.13], [6.9, 6.8, 2.45], [11.8, 6.8, 2.45], [9.35, 2.57, 2.45], [4.68, 2.69, 2.58], [9.35, 5.39, 2.68], [4.68, 5.36, 3.3], [6.98, 1.36, 3.3], [2.37, 1.36, 3.3], [0.0, -0.01, 4.29], [9.35, 8.04, 4.29], [11.65, 4.06, 4.28], [7.05, 4.06, 4.28], [9.35, 2.67, 5.23], [11.7, 6.74, 5.23], [7.0, 6.74, 5.23], [4.68, 2.69, 5.31], [9.35, 5.38, 6.06], [7.03, 1.33, 6.17], [2.32, 1.33, 6.17], [4.67, 5.4, 6.17], [2.33, 4.04, 7.11], [0.0, -0.02, 7.18], [7.02, 4.04, 7.11], [4.68, -0.02, 7.11], [7.02, 6.72, 8.09], [11.68, 6.72, 8.09], [9.35, 2.69, 8.08], [4.67, 2.68, 8.1], [9.35, 5.37, 8.95], [7.02, 1.33, 9.0], [2.33, 1.33, 9.0], [4.68, 5.38, 9.02], [2.31, 4.04, 9.97], [7.04, 4.04, 9.97], [4.67, -0.05, 9.95], [0.0, -0.02, 10.02], [11.68, 6.7, 10.98], [9.35, 2.69, 10.99], [7.02, 6.7, 10.98], [4.67, 2.69, 10.93], [9.35, 5.38, 11.73], [2.37, 1.32, 11.76], [4.68, 5.36, 11.85], [6.98, 1.32, 11.76], [11.64, 4.02, 12.84], [7.05, 4.02, 12.84], [9.35, 8.05, 12.84], [0.0, -0.01, 12.88], [11.61, 6.66, 14.01], [4.67, 2.7, 13.91], [9.35, 2.8, 14.46], [7.01, 9.4, 14.34], [7.01, 1.31, 14.34], [4.67, 5.4, 14.47], [0.0, 0.01, 15.69], [11.67, 4.08, 15.69], [9.35, 8.07, 15.68], [7.03, 4.08, 15.69], [7.04, 1.4, 16.86], [2.31, 1.41, 16.86], [4.68, 5.41, 16.97], [9.35, 5.4, 16.75], [4.68, 2.7, 17.55], [9.35, 2.78, 17.6], [7.06, 6.77, 17.54], [11.65, 6.77, 17.54], [0.0, 0.03, 18.55], [4.68, 0.01, 18.54], [7.03, 4.09, 18.57], [2.32, 4.09, 18.57], [4.68, 5.43, 19.61], [2.34, 1.37, 19.57], [7.01, 1.37, 19.57], [9.35, 5.43, 19.56], [4.68, 2.72, 20.44], [7.03, 6.76, 20.46], [11.67, 6.76, 20.46], [9.35, 2.75, 20.47], [2.33, 4.07, 21.44], [0.0, 0.03, 21.38], [7.02, 4.07, 21.44], [4.68, 0.01, 21.43], [7.02, 1.36, 22.38], [2.33, 1.36, 22.38], [4.68, 5.43, 22.39], [9.35, 5.42, 22.48], [4.68, 2.71, 23.24], [7.0, 6.77, 23.32], [11.7, 6.77, 23.32], [9.35, 2.7, 23.32], [11.65, 4.08, 24.27], [7.05, 4.08, 24.27], [9.35, 8.06, 24.27], [0.0, 0.01, 24.26], [2.37, 1.37, 25.25], [4.67, 5.37, 25.25], [6.98, 1.37, 25.25], [9.35, 5.4, 25.87], [4.67, 2.7, 25.97], [11.8, 6.81, 26.1], [9.35, 2.57, 26.1], [6.9, 6.81, 26.1], [7.08, 6.66, 14.01], [9.35, 5.4, 14.24]], "top_of_the_easiest_route_A": [[4.67, 2.7, 0.0], [2.17, 1.25, 0.0], [10.82, 6.25, 0.0], [4.67, 5.59, 0.0], [7.18, 1.25, 0.0], [7.87, 6.25, 0.0], [9.35, 3.69, 0.0], [0.0, 0.0, 1.42], [2.42, 4.0, 1.48], [4.67, 0.1, 1.48], [6.92, 4.0, 1.48], [2.42, 4.0, 27.08], [6.92, 4.0, 27.08], [4.67, 0.1, 27.08], [0.0, 0.0, 27.13], [6.9, 6.8, 2.43], [11.8, 6.8, 2.44], [9.35, 2.56, 2.44], [4.68, 2.69, 2.58], [9.35, 5.39, 2.7], [4.68, 5.35, 3.3], [6.99, 1.35, 3.28], [2.37, 1.35, 3.28], [-0.0, -0.02, 4.26], [9.36, 8.04, 4.26], [11.65, 4.04, 4.29], [7.05, 4.04, 4.29], [9.35, 2.64, 5.22], [11.7, 6.72, 5.2], [7.01, 6.73, 5.17], [4.68, 2.66, 5.3], [9.35, 5.34, 6.02], [7.02, 1.31, 6.15], [2.33, 1.32, 6.14], [4.67, 5.36, 6.14], [2.33, 3.97, 7.13], [-0.01, -0.02, 7.12], [7.02, 3.97, 7.13], [4.69, -0.03, 7.07], [7.02, 6.7, 7.91], [11.67, 6.68, 8.0], [9.35, 2.62, 8.13], [4.68, 2.62, 8.14], [9.34, 5.32, 8.87], [7.01, 1.29, 9.02], [2.33, 1.28, 9.02], [4.67, 5.32, 8.9], [2.33, 3.91, 10.0], [7.01, 3.94, 10.05], [4.72, -0.05, 9.94], [-0.05, -0.04, 9.97], [11.67, 6.61, 10.84], [9.36, 2.55, 11.16], [7.01, 6.77, 10.53], [4.66, 2.55, 11.16], [9.37, 5.29, 11.57], [2.33, 1.14, 12.03], [4.63, 5.3, 11.57], [7.0, 1.04, 11.76], [11.68, 3.94, 12.82], [7.0, 5.96, 12.87], [9.35, 7.86, 12.9], [-0.02, -0.23, 12.91], [9.24, 5.06, 14.24], [11.68, 6.62, 14.0], [3.92, 2.15, 14.36], [10.1, 2.15, 14.36], [7.01, 7.6, 14.82], [7.0, 1.47, 14.32], [4.77, 5.06, 14.24], [-0.21, -0.03, 15.82], [11.68, 4.16, 15.73], [9.55, 8.06, 15.82], [7.01, 4.17, 15.75], [7.0, 1.4, 16.87], [2.33, 1.42, 16.73], [4.66, 5.5, 16.85], [9.35, 5.5, 16.85], [4.69, 2.8, 17.47], [9.32, 2.8, 17.47], [7.01, 6.82, 17.69], [11.68, 6.76, 17.73], [0.0, 0.08, 18.64], [4.66, 0.07, 18.66], [7.01, 4.12, 18.6], [2.33, 4.06, 18.6], [4.66, 5.45, 19.58], [2.33, 1.4, 19.58], [7.01, 1.4, 19.6], [9.35, 5.45, 19.61], [4.67, 2.75, 20.44], [7.02, 6.8, 20.5], [11.67, 6.78, 20.54], [9.34, 2.76, 20.46], [2.33, 4.08, 21.45], [-0.0, 0.05, 21.43], [7.02, 4.09, 21.43], [4.67, 0.04, 21.48], [7.02, 1.4, 22.41], [2.33, 1.39, 22.4], [4.67, 5.44, 22.4], [9.34, 5.42, 22.5], [4.67, 2.73, 23.26], [7.0, 6.79, 23.34], [11.7, 6.78, 23.34], [9.35, 2.71, 23.34], [11.65, 4.09, 24.28], [7.05, 4.1, 24.27], [9.35, 8.08, 24.29], [0.0, 0.02, 24.29], [2.36, 1.38, 25.26], [4.67, 5.38, 25.26], [6.98, 1.39, 25.26], [9.35, 5.4, 25.86], [4.68, 2.71, 25.97], [11.79, 6.82, 26.11], [9.35, 2.58, 26.12], [6.9, 6.82, 26.11], [-2.32, 3.49, 12.78]]}, "notes_on_the_results": {"doubts": ["For Cu as an interstitial, or on a site beside an interstitial Ta atom, at the boundary: in this narrow cell it can travel through its periodic image, by a closed row of displaced atoms or by leaving a part of itself behind, which is no lone defect's route. Such forms, and the hops whose proposed paths do so, were set aside. ", "For Cu as an interstitial, or on a site beside an interstitial Ta atom, at the boundary: its highest hop along [1-10] moves 7 atoms at once, by 10.2 Å in all, in a cell only 9.3 Å wide, so its barrier may depend on that width.", "For Cu as an interstitial, or on a site beside an interstitial Ta atom, at the boundary: its highest hop along [11-2] moves 7 atoms at once, by 10.2 Å in all, in a cell only 9.3 Å wide, so its barrier may depend on that width."]}, "run_times": ["search for forms and paths on the learned potential PET-MAD, 38 runs (117 to 129 atoms): 2 to 1,674 s each on 8 vCPUs (AMD EPYC, AMD EPYC 9755, Intel Xeon).", "search for forms and paths on the learned potential PET-MAD, 3 runs (117 to 119 atoms): 852 to 2,484 s each on 16 vCPUs (AMD EPYC 9755, Intel Xeon).", "force constants on the learned potential PET-MAD, from which DFT's optimiser starts, 19 runs (117 to 119 atoms): 30 to 185 s each on 8 vCPUs (AMD EPYC, AMD EPYC 9755, Intel Xeon).", "r²SCAN relaxations of forms, paths and saddles in the DFT code, 26 runs (117 to 119 atoms): 15 to 202 s each on one H100.", "r²SCAN single point, with a search for lower electronic states, in the DFT code, 18 runs (117 to 128 atoms): 56 to 84 s each on one H100.", "PBEsol stresses of the perfect crystal, for its lattice, in the DFT code (1 atoms): 38 s on 16 vCPUs (Intel Xeon).", "PBEsol single point, with a search for lower electronic states, in the DFT code, 15 runs (117 to 129 atoms): 18 to 34 s each on one H100.", "RPBE stresses of the perfect crystal, for its lattice, in the DFT code (1 atoms): 9 s on 16 vCPUs (Intel Xeon).", "RPBE single point, with a search for lower electronic states, in the DFT code, 15 runs (117 to 129 atoms): 17 to 40 s each on one H100.", "r²SCAN relaxations of forms, paths and saddles in the DFT code, in which at least one calculation stopped for want of memory, 2 runs: 496 to 3,569 s each on 8 vCPUs (AMD EPYC 9755).", "r²SCAN relaxations of forms, paths and saddles in the DFT code, 18 runs (127 to 129 atoms): 396 to 10,937 s each on 8 vCPUs (AMD EPYC, AMD EPYC 9755, Intel Xeon, Intel Xeon 6975P-C).", "r²SCAN single point, with a search for lower electronic states, in the DFT code, 4 runs (128 to 129 atoms): 1,254 to 1,582 s each on 16 vCPUs (AMD EPYC 9755, Intel Xeon 6975P-C)."]}